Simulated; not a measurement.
{"formula": "Bi12GeO20", "space_group": "I23", "property": "point defect", "of": {"defect": "Pb on Bi's site"}, "method": {"name": "HSE06 supercell at one k-point, with the atoms held where r²SCAN left them after a search in PBEsol, and corrected for its size", "program": "VASP 6.6.1, with our DFT code for the band gap and the permittivities, and pydefect 0.10.1 for the correction", "known_error": "Only two deep acceptors' levels were checked, which were 0.06 and 0.13 eV deeper than measured."}, "notes": ["Charges from +1 to −1 were calculated, in a supercell of 66 atoms whose images lie 10.2 Å apart. There, at one mean-value k-point, away from Γ, VASP relaxed seven defect structures with PBEsol, and then, with r²SCAN, the best at each charge that the defect held. A relaxation stops, often at its first step in the second functional, once it is predicted to gain under 4 meV more in the first or 8 meV in the second, and that gain is counted. One that runs out of steps may have up to 50 meV left. The size correction (after Kumagai and Oba) uses a static permittivity of 37.", "Spin–orbit coupling is left out, and could move a level in the 6p shell of Pb by half an eV or more, though hardly one in its 6s shell.", "Only the nearest neighbours are listed, so longer bonds may be left out.", "In such a compound of Bi, HSE06's gap may be too wide as well as too narrow, and the levels' depths err with it.", "The remaining notes are on the crystal's structure and ground state.", "With spin–orbit coupling a gap in r²SCAN is usually too narrow, so it needn't be nearer the real one than the gap without."], "caution": "The crystal's structure or ground state is in some doubt; see the notes after the results.", "values": {"host_band_gap_eV": 3.62, "stable_charges": [1, -1], "transition_levels": [{"charges": "+1/-1", "above_valence_band_eV": 0.99, "below_conduction_band_eV": 2.63}]}, "structure": {"cell": {"a": 10.191}, "sites": [["Bi", "24f", 0.0165, 0.1762, 0.6813], ["Ge", "2a", 0, 0, 0], ["O", "8c", 0.1004, 0.1004, 0.1004], ["O", "8c", 0.3049, 0.3049, 0.3049], ["O", "24f", 0.0127, 0.3663, 0.2514]], "relaxed_in": "r²SCAN", "starting_structure": "a measured one from the Crystallography Open Database"}, "ground_state": {"method": "r²SCAN", "program": "our DFT code", "energy_above_hull_meV_per_atom": 0, "magnetic_order": "none"}, "notes_on_the_results": {"notes": ["VASP then ran HSE06 on four of the defect's structures and on the perfect cell, with the atoms held. Those are the states that were stable in r²SCAN or might become so, and the hybrid hasn't tested any other charge. The valence-band top is the perfect cell's highest level, moved by r²SCAN's step from its k-point to the true top, and the gap of 3.6 eV is HSE06's by our DFT code. These values leave out spin–orbit coupling, which narrows the ground state's gap by 0.32 eV.", "As the Fermi level rises through the gap, the defect's charge goes from +1 to −1. (+1/−1) lies 0.99 eV above the valence-band top and 2.63 eV below the conduction-band bottom. It takes more than one electron at once (negative U), and there the charge 0 lies 0.17 eV higher.", "Counting from the valence-band top, the study from r²SCAN's energies, in the same gap, has (+1/−1) at 0.98 eV.", "At a charge of −1, it has 3 O at 2.22 to 2.38 Å, where Bi had 3 O at 2.08 to 2.22 Å. At a charge of +1, it has 5 O at 2.08 to 2.29 Å, where Bi had 3 O at 2.08 to 2.22 Å.", "The remaining notes are on the crystal's structure and ground state.", "The ground state's band edges weren't searched for again with spin–orbit coupling, so its gap with that may be too wide.", "Without spin–orbit coupling, a wide gap in r²SCAN of an oxide of Bi is typically within about 10% of the measured edge of absorption."]}, "run_times": {"this_property": ["Our DFT code, r²SCAN single point (33 atoms, 5×5×5 k-mesh): 55 s on 4 vCPUs (Intel Xeon 6975P-C).", "Our DFT code, HSE06 single point with band energies (33 atoms, 3×3×3 k-mesh, bands at 2 k-points): 2.7 min on 16 vCPUs (Intel Xeon).", "Our DFT code, r²SCAN single point with band energies (33 atoms, 32 k-points, bands at 4 k-points): 27 s on 4 vCPUs (AMD EPYC).", "Our DFT code, r²SCAN DFPT Γ-point phonons, permittivity and Born charges with their ground state (33 atoms, 3×3×3 k-mesh, further k-points of its own for the field's response): 2.0 min on 16 vCPUs (AMD EPYC).", "pydefect, finite-size charge corrections, 17 runs: 2 to 4 s each on 4 vCPUs (AMD EPYC), summing to 50 s.", "Its runs, timed or not, include those on the perfect crystal, and the semilocal search for the defect's structures."]}}